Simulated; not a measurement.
{"series": "AlH2(MeCp)* → AlH2* + (MeCp)* (MeCp is methylcyclopentadienyl, C6H7), on the clean faces of conductors", "what_changes": "the face", "about": "These values are gathered from the members' own records, and the series may have further members that aren't given here. A pair of members is compared in the methods that have both. The methods disagree on it if two put it in opposite orders, each by more than any stated margin, and it's otherwise too close to tell if one is within that margin. Signs are counted likewise. A percentage is null where the mean size is within the margin. Agreement between methods doesn't show that they're right.", "quantities": [{"quantity": "the reaction's energy, in eV", "methods_and_checks": ["Plane-wave PAW DFT. rev-vdW-DF2 made the structures and vibrations, from starts that learned potentials proposed, and r²SCAN+rVV10, optB88-vdW and RPBE are single points on those structures. optB88-vdW is close kin to rev-vdW-DF2, so their agreement shows little, and RPBE has no dispersion, so it binds large fragments too weakly. A star marks what is adsorbed. Each fragment is alone in its cell on a clean face, where a film that grows is crowded and rough. Energies are electronic, with no zero-point energy unless they say so. Against 9 binding energies of H, O and small molecules on Ru, Rh and Ir, derived from measurements, the mean absolute error was 0.33 eV (29% of the mean size) in rev-vdW-DF2, 0.49 (43%) in r²SCAN+rVV10, 0.33 (29%) in optB88-vdW and 0.29 (25%) in RPBE. In rev-vdW-DF2, all of them were too strong. RPBE's error is mostly that of NH₃ and two alkanes, which it binds too weakly or not at all. In rev-vdW-DF2, 7 differences between them of over 0.2 eV (0.61 on average) were 25% off, and 100% had the right sign. So rev-vdW-DF2 missed our pass mark (0.2 eV and 25%, with differences under 50% off and 85% right in sign). Trends between faces are barely tested. No measured case had a halogen, a precursor or a large ligand, or was on Mo or a compound. In all 26 whole reactions that were checked against tabulated enthalpies (of metal halides, carbonyls and RuO₄), all four methods put the way from the gaseous precursor to the film too far uphill, by a mean 1.6 to 1.9 eV a molecule (47% to 57% of the mean size). Their spread doesn't show this error, and how it's shared among the steps is unknown."], "members": [{"member": "Al₃Sc(111)", "rev-vdW-DF2": -0.92, "r²SCAN+rVV10": -0.77, "optB88-vdW": -0.91, "RPBE": -0.47}, {"member": "D0₂₃-ZrAl₃(110)", "rev-vdW-DF2": 0.44, "r²SCAN+rVV10": 0.5, "optB88-vdW": 0.43, "RPBE": 0.33}], "agreement": {"margin": 0.05, "all methods but RPBE": {"on_each_member's_sign": {"agree": 2, "disagree": 0}, "on_each_pair's_order": {"agree": 1, "disagree": 0}}, "all methods": {"on_each_member's_sign": {"agree": 2, "disagree": 0}, "on_each_pair's_order": {"agree": 1, "disagree": 0}}, "r²SCAN+rVV10 against rev-vdW-DF2": {"on_each_member's_sign": {"agree": 2, "disagree": 0}, "on_each_pair's_order": {"agree": 1, "disagree": 0}, "mean_difference": 0.105, "mean_absolute_difference_as_percent_of_the_mean_size": 15.4, "mean_absolute_difference_in_changes_between_members_as_percent_of_their_mean_size": 6.6}, "optB88-vdW against rev-vdW-DF2": {"on_each_member's_sign": {"agree": 2, "disagree": 0}, "on_each_pair's_order": {"agree": 1, "disagree": 0}, "mean_difference": 0.0, "mean_absolute_difference_as_percent_of_the_mean_size": 1.5, "mean_absolute_difference_in_changes_between_members_as_percent_of_their_mean_size": 1.5}, "RPBE against rev-vdW-DF2": {"on_each_member's_sign": {"agree": 2, "disagree": 0}, "on_each_pair's_order": {"agree": 1, "disagree": 0}, "mean_difference": 0.17, "mean_absolute_difference_as_percent_of_the_mean_size": 41.2, "mean_absolute_difference_in_changes_between_members_as_percent_of_their_mean_size": 41.2}}}, {"quantity": "the barrier, as the rise from the reactants to the highest of them, the top and the products, in eV", "methods_and_checks": ["Plane-wave PAW DFT. rev-vdW-DF2 made the structures and vibrations, from starts that learned potentials proposed, and r²SCAN+rVV10, optB88-vdW and RPBE are single points on those structures. optB88-vdW is close kin to rev-vdW-DF2, so their agreement shows little, and RPBE has no dispersion, so it binds large fragments too weakly. A star marks what is adsorbed. Each fragment is alone in its cell on a clean face, where a film that grows is crowded and rough. Energies are electronic, with no zero-point energy unless they say so. Against 15 barriers of small molecules on Ru, Rh, Ir and NiAl, derived from measurements (three are those of functionals that match molecular beams, one of them RPBE), the mean absolute error was 0.41 eV (46% of the mean size) in rev-vdW-DF2, 0.50 (55%) in r²SCAN+rVV10, 0.35 (39%) in optB88-vdW and 0.16 (18%) in RPBE. On average rev-vdW-DF2 put the 7 from the gas 0.56 eV (77%) too low, the 5 splittings on the surface 0.29 eV (31%) too low and the 3 recombinations 0.28 eV (22%) too high. In rev-vdW-DF2, 29 differences between them of over 0.2 eV (0.87 on average) were 58% off, and 86% had the right sign. So rev-vdW-DF2 missed our pass mark (0.2 eV and 25%, with differences under 50% off and 85% right in sign). RPBE met it. Trends between faces are barely tested. No measured case had a halogen, a precursor or a large ligand, or was on Mo or a silicide. In all 26 whole reactions that were checked against tabulated enthalpies (of metal halides, carbonyls and RuO₄), all four methods put the way from the gaseous precursor to the film too far uphill, by a mean 1.6 to 1.9 eV a molecule (47% to 57% of the mean size). Their spread doesn't show this error, and how it's shared among the steps is unknown."], "members": [{"member": "Al₃Sc(111)", "rev-vdW-DF2": 0.25, "r²SCAN+rVV10": 0.43, "optB88-vdW": 0.23, "RPBE": 0.66}, {"member": "D0₂₃-ZrAl₃(110)", "rev-vdW-DF2": 0.64, "r²SCAN+rVV10": 0.68, "optB88-vdW": 0.63, "RPBE": 0.59}], "agreement": {"margin": 0.05, "all methods but RPBE": {"on_each_member's_sign": {"agree": 2, "disagree": 0}, "on_each_pair's_order": {"agree": 1, "disagree": 0}}, "all methods": {"on_each_member's_sign": {"agree": 2, "disagree": 0}, "on_each_pair's_order": {"agree": 0, "disagree": 1}}, "r²SCAN+rVV10 against rev-vdW-DF2": {"on_each_member's_sign": {"agree": 2, "disagree": 0}, "on_each_pair's_order": {"agree": 1, "disagree": 0}, "mean_difference": 0.11, "mean_absolute_difference_as_percent_of_the_mean_size": 24.7, "mean_absolute_difference_in_changes_between_members_as_percent_of_their_mean_size": 35.9}, "optB88-vdW against rev-vdW-DF2": {"on_each_member's_sign": {"agree": 2, "disagree": 0}, "on_each_pair's_order": {"agree": 1, "disagree": 0}, "mean_difference": -0.015, "mean_absolute_difference_as_percent_of_the_mean_size": 3.4, "mean_absolute_difference_in_changes_between_members_as_percent_of_their_mean_size": 2.6}, "RPBE against rev-vdW-DF2": {"on_each_member's_sign": {"agree": 2, "disagree": 0}, "on_each_pair's_order": {"agree": 0, "disagree": 1}, "mean_difference": 0.18, "mean_absolute_difference_as_percent_of_the_mean_size": 51.7, "mean_absolute_difference_in_changes_between_members_as_percent_of_their_mean_size": 117.9}}}]}